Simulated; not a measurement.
{"material": "amorphous Co₆₇Fe₂₁Hf₁₂", "nominal_atomic_percent": {"Co": 67.0, "Fe": 21.0, "Hf": 12.0}, "how_its_cells_were_made": "The learned potential PET-OMat-S 1.0 cooled 4 melts of about 100 atoms (starting temperature 1900 to 2000 K) at 15 to 46 K/ps, with its pressure corrected to DFT's, to 45% of their starting temperature, and then to 300 K in a few ps. VASP, in r²SCAN at one k-point, with collinear spin from a ferromagnetic start, then relaxed each glass's atoms and volume at 0 K. So fast a quench leaves more disorder than a real glass has, and the composition may really crystallise or unmix.", "cell": "Number 2 of 4. One cell's values scatter about the glass's.", "atoms_in_the_cell": {"Co": 68, "Fe": 21, "Hf": 12}, "structure": {"method": "A learned potential's quench, relaxed in r²SCAN by VASP.", "cubic_cell_side_angstrom": 10.742, "positions_angstrom": {"Co": [[8.8, 1.01, 2.93], [2.03, 9.99, 2.98], [1.48, 3.97, 3.82], [6.98, 7.95, 0.72], [6.17, 10.58, 6.15], [2.62, 3.04, 2.04], [10.31, 10.02, 3.6], [4.1, 7.75, 3.63], [9.66, 6.85, 9.08], [7.06, 6.31, 5.83], [10.33, 9.58, 6.06], [6.48, 8.53, 4.7], [8.39, 4.6, 2.12], [3.19, 8.16, 8.19], [6.44, 10.66, 8.83], [2.48, 7.31, 2.05], [1.18, 5.94, 9.58], [4.8, 6.22, 5.32], [1.92, 1.27, 8.42], [7.52, 4.14, 6.95], [8.27, 10.05, 4.97], [10.19, 0.66, 1.09], [0.04, 5.0, 5.36], [3.84, 3.49, 5.4], [4.31, 0.66, 2.49], [3.47, 1.23, 6.52], [9.89, 1.07, 5.25], [1.01, 8.3, 9.41], [6.35, 1.56, 1.64], [9.26, 5.73, 6.85], [10.12, 4.9, 0.3], [1.56, 5.12, 1.61], [8.38, 8.12, 6.9], [8.13, 9.02, 2.76], [5.26, 5.03, 7.34], [3.69, 9.25, 1.36], [6.94, 4.12, 9.26], [10.44, 0.82, 7.53], [9.6, 3.2, 6.58], [5.72, 9.09, 2.39], [1.34, 9.19, 0.84], [4.87, 7.06, 1.28], [10.41, 5.41, 2.9], [2.52, 5.25, 6.02], [8.24, 10.64, 7.26], [7.75, 1.99, 5.44], [4.97, 3.02, 2.99], [5.34, 1.65, 4.82], [1.43, 0.21, 5.24], [1.41, 8.68, 4.81], [10.51, 2.23, 9.51], [9.9, 9.22, 8.35], [6.33, 1.96, 10.04], [0.27, 8.08, 2.72], [7.44, 10.46, 0.81], [7.6, 8.56, 9.21], [3.57, 5.31, 0.36], [8.27, 2.15, 8.26], [3.19, 3.4, 7.71], [5.43, 6.3, 9.71], [3.99, 1.55, 9.3], [2.97, 1.75, 4.04], [8.94, 6.9, 1.87], [0.79, 4.59, 7.76], [3.05, 7.56, 5.99], [5.13, 8.68, 9.98], [4.33, 10.35, 7.9], [3.0, 7.49, 10.46]], "Fe": [[4.39, 2.57, 0.69], [5.03, 0.06, 0.21], [7.3, 2.95, 3.26], [1.5, 6.45, 4.14], [4.67, 3.96, 9.48], [9.89, 3.08, 3.89], [6.04, 4.09, 5.05], [1.73, 9.87, 7.34], [0.47, 10.65, 9.71], [0.76, 1.4, 3.25], [0.45, 6.94, 0.73], [2.91, 9.91, 9.73], [8.41, 4.69, 4.72], [6.05, 4.34, 1.07], [7.9, 5.81, 10.71], [6.61, 0.19, 3.56], [3.2, 5.79, 8.33], [0.2, 3.03, 1.56], [9.35, 4.37, 8.87], [7.41, 6.26, 8.27], [8.75, 0.3, 9.63]], "Hf": [[8.49, 2.66, 0.45], [2.2, 0.9, 0.86], [5.64, 8.14, 7.29], [6.69, 6.38, 3.1], [5.73, 2.26, 7.39], [9.34, 7.42, 4.58], [0.69, 7.17, 7.02], [3.81, 5.17, 3.15], [1.29, 2.66, 6.03], [9.49, 8.89, 0.36], [4.0, 9.97, 4.85], [1.92, 3.55, 10.03]]}}, "density": {"method": "The volume that VASP's r²SCAN gave after the learned potential's quench.", "known_error": "Against 31 measured amorphous metals it was 3% high on average, and its root-mean-square error in a change was 9%.", "g_per_cm3": 9.81}}